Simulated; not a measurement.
{"formula": "CaBi2O4", "space_group": "C2/m", "property": "point defect", "of": {"defect": "Bi vacancy"}, "method": {"name": "r²SCAN supercell at one k-point, searched from several starting structures in PBEsol, corrected for its size, and set against HSE06's band edges", "program": "VASP 6.6.1, with our DFT code for the band edges and the permittivity, and pydefect 0.10.1 for the correction"}, "notes": ["Charges from +1 to −3 were calculated, in a supercell of 56 atoms whose images lie 9.7 Å apart. There, at one mean-value k-point, away from Γ, VASP relaxed 33 defect structures with PBEsol, and then, with r²SCAN, the best at each charge that the defect held. A relaxation stops, often at its first step in the second functional, once it is predicted to gain under 4 meV more in the first or 8 meV in the second, and that gain is counted. One that runs out of steps may have up to 50 meV left. The size correction (after Kumagai and Oba) uses a static permittivity of 7 to 43 by axis.", "At a charge of −1 or above, the vacancy's holes can bond the anions around it in many ways. So further starting structures brought those anions together, or moved one towards the empty site. The most promising new structures, if any, were also relaxed in r²SCAN, and count where it finds them clearly lower. A still lower one isn't ruled out."], "caution": "Some of these results are doubtful; see the notes after them.", "values": {"host_band_gap_eV": 2.91, "stable_charges": null, "transition_levels": [{"charges": "-2/-3", "above_valence_band_eV": null, "below_conduction_band_eV": null}], "formation_energy_with_fermi_level_at_valence_band_top_eV": {"+1": 2.88, "0": 3.64, "-2": null, "-3": 7.18}, "formation_energy_with_fermi_level_in_mid_gap_eV": 2.81, "growth_for_these_energies": {"favours_the_defect": "most", "chemical_potentials_from_elements_at_0_K_eV": {"Bi": -1.56}, "in_equilibrium_with": ["the phases into which the crystal would decompose, in its place", "O₂ gas at 1000 K and 1 bar", "solid Bi₂O₃ from the Materials Project"]}, "opposite_growth": {"chemical_potentials_from_elements_at_0_K_eV": {"Bi": 0.0}, "in_equilibrium_with": ["the phases into which the crystal would decompose, in its place", "elemental Bi"], "adds_to_formation_energy_eV": 1.56}}, "structure": {"cell": {"a": 11.241, "b": 3.519, "c": 6.653, "beta": 112.82}, "sites": [["Ca", "2a", 0, 0, 0], ["Bi", "4i", 0.2131, 0, 0.7294], ["O", "4i", 0.1831, 0, 0.3236], ["O", "4i", 0.368, 0, 0.0434]], "relaxed_in": "r²SCAN", "starting_structure": "a calculated one from the Alexandria database"}, "ground_state": {"method": "r²SCAN", "program": "our DFT code", "energy_above_hull_meV_per_atom": 27, "magnetic_order": "none"}, "notes_on_the_results": {"notes": ["Aligned by the mean electrostatic potential, HSE06's valence-band top lies 0.47 eV below r²SCAN's, and its conduction-band bottom 0.25 eV above r²SCAN's, whose gap is 2.19 eV with the supercell's settings. These values leave out spin–orbit coupling, which narrows the ground state's gap by 0.07 eV. Unless it is said below, a deep level stays put while those edges move, so its depth changes by that edge's shift.", "The level (−2/−3) isn't settled: at a charge of −2, the search for a trapped hole found only one that has at most a quarter of its orbital on any one atom, and whose depth this method can't give. Such a carrier can still be a small polaron that one atom shares with its neighbours. By r²SCAN or r²SCAN+rVV10, with the self-interaction taken out, most that we examined had over two thirds of their orbital on seven atoms. Whatever that state's energy, the charges −1 and −3 cross 1.28 eV above the valence-band top and 1.64 eV below the conduction-band bottom.", "At a charge of −3, its 4 nearest O (at first 2.14 to 2.59 Å away) move by up to 0.6 Å outwards and 0.1 Å inwards. At a charge of −1, one O atom nearby moves 1.1 Å away from the site, and then has 2 Bi at 2.11 to 2.56 Å and 1 Ca at 2.43 Å, while one other O atom moves 0.6 Å. At a charge of 0, with one unpaired electron and 59% of the atoms' spin on two O, one O atom nearby moves 3.2 Å, into the empty site, and then has 1 O at 1.43 Å, while one other O atom moves 1.7 Å away from the site. At a charge of +1, one O atom nearby moves 3.2 Å, into the empty site, and then has 1 O at 1.43 Å, while one other O atom moves 1.7 Å away from the site.", "These energies put the crystal 14 meV per atom above its competing phases of other formulas, which is within the functional's error, so it is taken as level with them, which narrows the chemical potentials' range or fixes them.", "The following capture's numbers are only for information, and aren't settled, since the energy of one of its two charges isn't. At a charge of 0 the defect can capture an electron from the conduction-band bottom, which frees 1.93 eV. The atoms then rearrange, by 20.2 amu^½ Å in mass-weighted distance, and give 1.04 eV to phonons, so the emission peaks at 0.88 eV. Of that relaxation, 0.29 eV is the correction for the cell's size, mostly for the ions' polarisation beyond it. The motion and its forces are only those within the cell. An atom moves by 1.5 Å or more, so that distance is too long if a like site lies nearer. By the forces that set off that motion, the phonons' mean energy is 52 meV, and so the Huang–Rhys factor is 20. That makes the band 0.55 eV wide at half its height in the cold, and 0.63 eV at 300 K. The two states' parabolas cross 0.19 eV up, which is the classical barrier to capture without light. Any error in HSE06's gap passes into these energies.", "These further numbers aren't settled. A state at a charge of −2 isn't counted, since a carrier might trap itself more deeply. If it is counted, then by r²SCAN's own states, at +1, 0, −1, −2 and −3, the metastable (−2/−3) lies 1.13 eV above the valence-band top. At a charge of −2 the search for a trapped hole found one that is bound by 1.31 eV, but only 24% of it lies on its leading atom. The distortion that traps the hole costs 0.91 eV, so that its light would peak at 0.69 eV.", "Whether a charge more positive than −2 is stable isn't known, since that turns on an energy that this method can't give.", "These numbers aren't settled, and are only for information. The charges that came out stable are +1, 0, −1 and −3. With the Fermi level at the valence-band top, the formation energy came out at 4.63 eV at a charge of −1 and 6.93 eV or less at −2. A bound isn't a run's energy, but that of the next charge with a weakly bound carrier added. Counted from the valence-band top, the runs put the level (+1/0) at 0.76 eV, the level (0/−1) at 0.99 eV and the level (−1/−3) at 1.28 eV.", "O₂ is taken as no richer than at 1000 K and 1 bar, and all else is at 0 K. With the Fermi level less than 0.52 eV below the conduction-band bottom its energy is below zero, so it would form until it had pushed the Fermi level back.", "The size correction reaches 1.6 eV, so the energy at a charge of −3 is less sure. Only the nearest neighbours are listed, so longer bonds may be left out. In such a compound of Bi, HSE06's gap may be too wide as well as too narrow, and the levels' depths err with it. The edges' error also passes into the formation energies of charged states, and of those with a shallow or localised carrier.", "The remaining notes are on the crystal's structure and ground state.", "The crystal lies 27 meV per atom above another structure of this formula, one from the Materials Project in space group C2/c.", "Without spin–orbit coupling, a wide gap in r²SCAN of an oxide of Bi is typically within about 10% of the measured edge of absorption."], "on_the_method": {"known_error": "This sort of defect wasn't checked systematically, but donors' levels deeper than 0.1 eV were 0.4 eV from measured ones on average, and anion vacancies' 0.6 eV; formation energies were 0.5 eV off for Schottky and Frenkel pairs, nearly all in halides, and a like calculation of neutral oxygen vacancies was 0.8 eV off."}}, "run_times": {"this_property": ["Our DFT code, r²SCAN single point (7 atoms, 80 k-points): 6 s on 4 vCPUs (AMD EPYC).", "Our DFT code, HSE06 single point with band energies (7 atoms, 80 k-points, bands at 2 k-points): 36 s on 16 vCPUs (AMD EPYC).", "Our DFT code, r²SCAN single point with band energies (7 atoms, 225 k-points, bands at 4 k-points): 9 s on 4 vCPUs (AMD EPYC).", "Our DFT code, r²SCAN DFPT Γ-point phonons, permittivity and Born charges with their ground state (7 atoms, 120 k-points, further k-points of its own for the field's response): 20 s on 16 vCPUs (AMD EPYC).", "pydefect, finite-size charge corrections, 44 runs: 2 to 6 s each on 4 vCPUs (AMD EPYC), summing to 1.9 min.", "Its runs, timed or not, include those on the perfect crystal, and any on an element, but not those behind its hull of competing phases."]}}